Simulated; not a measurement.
{"formula": "MgTi2Pt4Zn", "space_group": "R-3m", "property": "relaxed structure and formation energy", "method": {"name": "r²SCAN", "program": "our DFT code", "known_error": "On alloys and other crystals with few anions or none in our tests, it missed measured formation enthalpies by 0.05 eV per atom and volumes by 1.5% on average. Its competing phases and elements may have used any of our builds. Put on one zero, their energies agreed within 0.13 meV per atom in nine of ten, but about one magnetic run in fifty ended in another state."}, "notes": ["A learned potential took the relaxation's first steps, and DFT finished it. No distortion of lower symmetry was looked for, except any that an order of spins or orbitals brings, so the crystal may be unstable against one.", "The values with spin–orbit coupling rest on a further run, with no atom moved. All the others leave it out. In our tests on six compounds, our DFT code and VASP differed by 0.01 eV per atom on average in the coupling's effect on the formation energy.", "The hull is built from a list of measured and predicted phases of these elements, in the same method. Most of those were relaxed by a learned potential and then loosely by DFT, which in a few left the potential's cell as it was.", "In our tests the cohesive energies of 22 transition metals missed by 0.4 eV per atom on average, and a compound carries its elements' errors in proportion.", "The states at the Fermi level are averaged over about 0.1 eV.", "A label such as Pt1 counts that element's sites, in the structure's order.", "The formation energy is relative to hcp Mg, ω-Ti (lower in r²SCAN than its usual form), fcc Pt and hcp Zn.", "Our list of phases has no other structure of this formula, so none was compared."], "caution": "Some of these results are doubtful; see the notes after them.", "values": {"formation_energy_eV_per_atom": -0.869, "energy_above_hull_meV_per_atom": 70, "cohesive_energy_eV_per_atom": 5.28, "band_gap_eV": 0.0, "states_at_fermi_level_per_eV_per_atom": 0.63, "unenhanced_sommerfeld_coefficient_mJ_per_K2_per_mol_of_atoms": 1.48, "density_g_per_cm3": 13.11, "volume_Å3_per_atom": 15.29, "magnetic_order": "none", "formation_energy_with_spin_orbit_eV_per_atom": -0.845, "band_gap_with_spin_orbit_eV": 0.0, "states_at_fermi_level_with_spin_orbit_per_eV_per_atom": 0.63, "dimensions_of_bonding": 3, "is_polar": false, "nearest_neighbours_Å": {"Ti–Pt": 2.68, "Pt–Zn": 2.69, "Mg–Pt": 2.71}, "neighbours": {"Mg": "8 Pt at 2.71 Å and 6 Ti at 3.15 Å", "Ti": "8 Pt at 2.68 to 2.76 Å, 3 Zn at 3.11 Å and 3 Mg at 3.15 Å", "Pt1": "4 Ti (1 at 2.68 and 3 at 2.70 Å), 3 Zn at 2.71 Å, 1 Mg at 2.71 Å and 6 Pt (3 at 3.12 and 3 at 3.13 Å)", "Pt2": "1 Zn at 2.69 Å, 4 Ti (3 at 2.71 and 1 at 2.76 Å), 3 Mg at 2.71 Å and 6 Pt (3 at 3.12 and 3 at 3.15 Å)", "Zn": "8 Pt (2 at 2.69 and 6 at 2.71 Å) and 6 Ti at 3.11 Å"}, "lowest_mixture_of_other_formulas": [{"formula": "MgTiPt2", "space_group": "P4/mmm", "share_of_atoms": 0.5, "formation_energy_eV_per_atom": -0.97, "structure_is_from": "Alexandria"}, {"formula": "TiPt2Zn", "space_group": "I4/mmm", "share_of_atoms": 0.5, "formation_energy_eV_per_atom": -0.906, "structure_is_from": "our own calculations"}], "energy_above_that_mixture_meV_per_atom": 70}, "structure": {"cell": {"a": 4.42, "c": 21.687}, "sites": [["Mg", "3a", 0, 0, 0], ["Ti", "6c", 0, 0, 0.2485], ["Pt", "6c", 0, 0, 0.1249], ["Pt", "6c", 0, 0, 0.3758], ["Zn", "3b", 0, 0, 0.5]], "relaxed_in": "r²SCAN", "before_relaxation": {"source": "a calculated one from the Alexandria database", "space_group": "R-3m", "cell": {"a": 4.453, "c": 21.815}, "sites": [["Mg", "3a", 0, 0, 0], ["Ti", "6c", 0, 0, 0.2488], ["Pt", "6c", 0, 0, 0.1254], ["Pt", "6c", 0, 0, 0.375], ["Zn", "3b", 0, 0, 0.5]]}}, "notes_on_the_results": {"notes": ["In a separate calculation of its elastic constants at 0 K, a strain lowered the structure's energy, so it came out mechanically unstable. These values are for it undistorted.", "No lower state came from starting with parallel or opposed spins."]}, "run_times": {"relaxation_and_ground_state": ["The learned potential PET-MAD, first guess at the structure, which DFT may not use (8 atoms): 10 s on 4 vCPUs (AMD EPYC).", "Our DFT code, r²SCAN single point, 9 runs: from 7 s (8 atoms, 256 k-points, light settings) to 15 s (16 atoms, 128 k-points, spin-polarised, light settings) on 4 vCPUs (AMD EPYC), summing to 97 s.", "Our DFT code, r²SCAN single point, 2 runs (16 atoms, 128 k-points, spin-polarised, light settings): 13 to 14 s each on 16 vCPUs (AMD EPYC).", "Our DFT code, r²SCAN relaxation (8 atoms, 338 k-points, 5 steps): 13 s on 4 vCPUs (AMD EPYC).", "Our DFT code, r²SCAN single point with band energies (8 atoms, 392 k-points, bands at 180 k-points): 14 s on 4 vCPUs (AMD EPYC).", "Our DFT code, r²SCAN single point with density of states (8 atoms, 196 k-points, 1,568-point k-mesh for the density of states): 12 s on 4 vCPUs (AMD EPYC).", "Our DFT code, r²SCAN+SOC single point with density of states (8 atoms, 196 k-points, 1,568-point k-mesh for the density of states): 21 s on 16 vCPUs (AMD EPYC).", "Together these used 23 vCPU-minutes."]}}